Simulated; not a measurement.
{"formula": "LaGaOS2", "space_group": "Pbcm", "property": "infrared spectrum", "method": {"name": "r²SCAN, from the harmonic vibrations at Γ and the Born charges", "program": "dft", "known_error": "In our tests of r²SCAN on 200 measured infrared and Raman lines of 41 crystals, half of the frequencies were within 1.6% and nine in ten within 7%, soft ones worst, but no intensity was compared with a measurement."}, "notes": ["By symmetry, the optical modes are 9Ag + 10B1g + 6B2g + 5B3g, seen in Raman spectra alone; 5B1u + 9B2u + 8B3u, seen in infrared spectra alone; and 5Au, seen in neither.", "Only a few kinds of bond are examined in naming a mode's motion, so it may also stretch others.", "The lines are at their harmonic, transverse frequencies. Stability away from Γ wasn't calculated. Intensities are areas, averaged over directions and for a mole of the formula as it's written. A relative one has the largest as 100, and is null where symmetry forbids the line. Brackets give the direction of the field that is absorbed. Only the main shares of the kinetic energy are given.", "The remaining notes are on the crystal's structure and ground state.", "A real form can lie above another if it is made at high pressure or temperature. DFT can also misrank two forms, as r²SCAN puts rutile above anatase, and hcp Co above bcc.", "The gap in r²SCAN is typically 20 to 30% too narrow, by our tests."], "structure": {"cell": {"a": 5.791, "b": 11.51, "c": 5.574}, "sites": [["La", "4d", 0.1501, 0.1075, 0.25], ["Ga", "4d", 0.4815, 0.8351, 0.25], ["O", "4c", 0.3758, 0.25, 0], ["S", "4d", 0.0999, 0.8452, 0.25], ["S", "4d", 0.3427, 0.5096, 0.25]], "relaxed_in": "r²SCAN", "starting_structure": "a calculated one from the Materials Project"}, "values": {"infrared_active_lines": 22, "strongest_line_cm-1": 334, "its_intensity_km_per_mol": 471, "total_intensity_km_per_mol": 3217, "highest_polar_longitudinal_frequency_cm-1": 703, "lines": [{"frequency_cm-1": 61, "symmetry": "B2g", "relative_intensity": null, "raman_active": true, "kinetic_energy": "La 53%, Ga 35%"}, {"frequency_cm-1": 75, "symmetry": "Ag", "relative_intensity": null, "raman_active": true, "kinetic_energy": "La 70%, Ga 18%"}, {"frequency_cm-1": 75, "symmetry": "B2u (∥ b)", "relative_intensity": 0, "raman_active": false, "kinetic_energy": "La 76%"}, {"frequency_cm-1": 78, "symmetry": "B1g", "relative_intensity": null, "raman_active": true, "kinetic_energy": "La 77%, Ga 16%"}, {"frequency_cm-1": 82, "symmetry": "Au", "relative_intensity": null, "raman_active": false, "kinetic_energy": "La 93%"}, {"frequency_cm-1": 86, "symmetry": "B1u (∥ c)", "relative_intensity": 69, "raman_active": false, "kinetic_energy": "S 67%, La 32%"}, {"frequency_cm-1": 99, "symmetry": "B3g", "relative_intensity": null, "raman_active": true, "kinetic_energy": "La 94%"}, {"frequency_cm-1": 103, "symmetry": "Au", "relative_intensity": null, "raman_active": false, "kinetic_energy": "S 99%"}, {"frequency_cm-1": 107, "symmetry": "Ag", "relative_intensity": null, "raman_active": true, "kinetic_energy": "La 73%"}, {"frequency_cm-1": 109, "symmetry": "B1g", "relative_intensity": null, "raman_active": true, "kinetic_energy": "La 40%, Ga 37%, S 17%"}, {"frequency_cm-1": 113, "symmetry": "B2g", "relative_intensity": null, "raman_active": true, "kinetic_energy": "Ga 52%, La 42%"}, {"frequency_cm-1": 119, "symmetry": "B1u (∥ c)", "relative_intensity": 0, "raman_active": false, "kinetic_energy": "Ga 60%, La 18%"}, {"frequency_cm-1": 128, "symmetry": "B2u (∥ b)", "relative_intensity": 13, "raman_active": false, "kinetic_energy": "La 51%, Ga 35%"}, {"frequency_cm-1": 132, "symmetry": "B3u (∥ a)", "relative_intensity": 15, "raman_active": false, "kinetic_energy": "La 79%"}, {"frequency_cm-1": 137, "symmetry": "B1g", "relative_intensity": null, "raman_active": true, "kinetic_energy": "La 71%, Ga 20%"}, {"frequency_cm-1": 145, "symmetry": "B2u (∥ b)", "relative_intensity": 6, "raman_active": false, "kinetic_energy": "S 48%, Ga 33%, La 15%"}, {"frequency_cm-1": 148, "symmetry": "B3u (∥ a)", "relative_intensity": 22, "raman_active": false, "kinetic_energy": "La 51%, Ga 32%, S 16%"}, {"frequency_cm-1": 149, "symmetry": "Ag", "relative_intensity": null, "raman_active": true, "kinetic_energy": "Ga 52%, La 25%, S 23%"}, {"frequency_cm-1": 153, "symmetry": "B1g", "relative_intensity": null, "raman_active": true, "kinetic_energy": "Ga 54%, S 36%"}, {"frequency_cm-1": 162, "symmetry": "B2g", "relative_intensity": null, "raman_active": true, "kinetic_energy": "S 95%"}, {"frequency_cm-1": 180, "symmetry": "B1u (∥ c)", "relative_intensity": 10, "raman_active": false, "kinetic_energy": "S 96%"}, {"frequency_cm-1": 181, "symmetry": "B3u (∥ a)", "relative_intensity": 44, "raman_active": false, "kinetic_energy": "S 49%, Ga 39%"}, {"frequency_cm-1": 187, "symmetry": "B2u (∥ b)", "relative_intensity": 53, "raman_active": false, "kinetic_energy": "S 88%"}, {"frequency_cm-1": 190, "symmetry": "Ag", "relative_intensity": null, "raman_active": true, "kinetic_energy": "S 58%, La 21%, Ga 19%"}, {"frequency_cm-1": 201, "symmetry": "B3g", "relative_intensity": null, "raman_active": true, "kinetic_energy": "S 84%"}, {"frequency_cm-1": 205, "symmetry": "Au", "relative_intensity": null, "raman_active": false, "kinetic_energy": "S 63%, Ga 26%"}, {"frequency_cm-1": 206, "symmetry": "B1g", "relative_intensity": null, "raman_active": true, "kinetic_energy": "S 90%"}, {"frequency_cm-1": 213, "symmetry": "B3u (∥ a)", "relative_intensity": 11, "raman_active": false, "kinetic_energy": "S 74%, Ga 19%"}, {"frequency_cm-1": 215, "symmetry": "B2u (∥ b)", "relative_intensity": 12, "raman_active": false, "kinetic_energy": "S 58%, Ga 39%"}, {"frequency_cm-1": 217, "symmetry": "B3g", "relative_intensity": null, "raman_active": true, "kinetic_energy": "S 52%, Ga 40%"}, {"frequency_cm-1": 217, "symmetry": "B2g", "relative_intensity": null, "raman_active": true, "kinetic_energy": "S 85%"}, {"frequency_cm-1": 222, "symmetry": "Ag", "relative_intensity": null, "raman_active": true, "kinetic_energy": "S 95%"}, {"frequency_cm-1": 234, "symmetry": "B1g", "relative_intensity": null, "raman_active": true, "kinetic_energy": "S 78%, Ga 20%"}, {"frequency_cm-1": 246, "symmetry": "Au", "relative_intensity": null, "raman_active": false, "kinetic_energy": "Ga 58%, S 35%"}, {"frequency_cm-1": 248, "symmetry": "B3g", "relative_intensity": null, "raman_active": true, "kinetic_energy": "S 62%, Ga 34%"}, {"frequency_cm-1": 248, "symmetry": "Ag", "relative_intensity": null, "raman_active": true, "kinetic_energy": "S 56%, Ga 28%"}, {"frequency_cm-1": 250, "symmetry": "B3u (∥ a)", "relative_intensity": 0, "raman_active": false, "kinetic_energy": "S 78%"}, {"frequency_cm-1": 277, "symmetry": "B1u (∥ c)", "relative_intensity": 47, "raman_active": false, "kinetic_energy": "O 94%"}, {"frequency_cm-1": 281, "symmetry": "B2g", "relative_intensity": null, "raman_active": true, "kinetic_energy": "O 81%"}, {"frequency_cm-1": 334, "symmetry": "B2u (∥ b)", "relative_intensity": 100, "raman_active": false, "kinetic_energy": "S 47%, O 27%, Ga 26%"}, {"frequency_cm-1": 347, "symmetry": "B1g", "relative_intensity": null, "raman_active": true, "kinetic_energy": "S 80%"}, {"frequency_cm-1": 353, "symmetry": "Ag", "relative_intensity": null, "raman_active": true, "kinetic_energy": "S 76%, Ga 21%"}, {"frequency_cm-1": 385, "symmetry": "B3u (∥ a)", "relative_intensity": 22, "raman_active": false, "kinetic_energy": "S 73%, Ga 24%"}, {"frequency_cm-1": 386, "symmetry": "B2u (∥ b)", "relative_intensity": 7, "raman_active": false, "kinetic_energy": "S 77%"}, {"frequency_cm-1": 393, "symmetry": "Au", "relative_intensity": null, "raman_active": false, "kinetic_energy": "O 88%"}, {"frequency_cm-1": 393, "symmetry": "B3g", "relative_intensity": null, "raman_active": true, "kinetic_energy": "O 88%"}, {"frequency_cm-1": 395, "symmetry": "B1g", "relative_intensity": null, "raman_active": true, "kinetic_energy": "S 77%, Ga 22%"}, {"frequency_cm-1": 400, "symmetry": "B3u (∥ a)", "relative_intensity": 56, "raman_active": false, "kinetic_energy": "S 65%, Ga 33%"}, {"frequency_cm-1": 401, "symmetry": "Ag", "relative_intensity": null, "raman_active": true, "kinetic_energy": "S 59%, Ga 36%"}, {"frequency_cm-1": 406, "symmetry": "B2u (∥ b)", "relative_intensity": 16, "raman_active": false, "kinetic_energy": "O 56%, S 35%"}, {"frequency_cm-1": 431, "symmetry": "Ag", "relative_intensity": null, "raman_active": true, "kinetic_energy": "O 78%, S 15%"}, {"frequency_cm-1": 433, "symmetry": "B3u (∥ a)", "relative_intensity": 64, "raman_active": false, "kinetic_energy": "O 81%"}, {"frequency_cm-1": 434, "symmetry": "B1g", "relative_intensity": null, "raman_active": true, "kinetic_energy": "O 85%"}, {"frequency_cm-1": 568, "symmetry": "B1u (∥ c)", "relative_intensity": 79, "raman_active": false, "kinetic_energy": "O 92%", "motion": "stretches Ga–O"}, {"frequency_cm-1": 569, "symmetry": "B2g", "relative_intensity": null, "raman_active": true, "kinetic_energy": "O 91%", "motion": "stretches Ga–O"}, {"frequency_cm-1": 688, "symmetry": "B2u (∥ b)", "relative_intensity": 36, "raman_active": false, "kinetic_energy": "O 95%", "motion": "stretches Ga–O"}, {"frequency_cm-1": 697, "symmetry": "B1g", "relative_intensity": null, "raman_active": true, "kinetic_energy": "O 93%", "motion": "stretches Ga–O"}]}, "ground_state": {"method": "r²SCAN", "program": "dft", "energy_above_hull_meV_per_atom": 13, "magnetic_order": "none"}, "notes_on_the_results": {"notes": ["The Born charges, as means over directions and each element's atoms, are 4.45 for La, 2.93 for Ga, −2.79 for O and −2.29 for S. A line's dipole needn't follow from the mean Born charges, since their principal values run from −3.05 to −1.85 for S.", "The remaining notes are on the crystal's structure and ground state.", "The crystal lies 13 meV per atom above another structure of this formula, one built by analogy with a form of LaGaOSe₂, in space group Pca2_1."]}, "run_times": {"this_property": ["r²SCAN DFPT Γ-point phonons, permittivity and Born charges with their ground state (20 atoms, 48 k-points, further k-points of its own for the field's response): 75 s on 16 vCPUs (AMD EPYC)."]}}